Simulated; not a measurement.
{"material": "amorphous Ta₆₅Ga₃₅ oxide", "nominal_atomic_percent": {"Ga": 11.11, "O": 68.25, "Ta": 20.63}, "how_its_cells_were_made": "The learned potential PET-MAD-S 1.6 cooled 6 melts of about 101 atoms (starting temperature 3900 to 4500 K) at 85 to 98 K/ps, with its pressure corrected to DFT's, to 45% of their starting temperature, and then to 300 K in a few ps. VASP, in r²SCAN+rVV10 without spin, then relaxed each glass's atoms and volume at 0 K. Springs kept the hot anions from pairing. So fast a quench leaves more disorder than a real glass has, and the composition may really crystallise or unmix.", "cell": "Number 1 of 6. One cell's values scatter about the glass's.", "atoms_in_the_cell": {"Ga": 11, "O": 69, "Ta": 21}, "structure": {"method": "A learned potential's quench, last relaxed in r²SCAN+rVV10 by our DFT code.", "cubic_cell_side_angstrom": 11.399, "positions_angstrom": {"Ga": [[1.58, 4.33, 10.53], [6.01, 4.75, 5.45], [5.72, 2.91, 3.26], [9.14, 9.0, 0.93], [4.02, 0.7, 3.46], [0.18, 5.98, 8.13], [5.97, 4.37, 0.14], [10.11, 0.1, 3.19], [0.35, 9.05, 2.76], [1.27, 6.03, 1.88], [10.8, 1.13, 8.2]], "O": [[0.1, 0.78, 9.78], [8.93, 6.29, 3.61], [5.21, 3.02, 1.45], [7.89, 9.4, 7.16], [9.23, 4.92, 0.17], [6.44, 4.29, 7.2], [0.22, 7.82, 4.21], [1.65, 4.85, 8.68], [0.81, 0.2, 0.77], [2.09, 5.92, 4.5], [2.84, 3.12, 11.04], [1.88, 3.72, 6.24], [2.85, 0.14, 4.79], [10.64, 1.87, 4.44], [7.5, 9.86, 0.82], [9.4, 2.13, 11.0], [6.68, 5.2, 1.7], [2.87, 7.2, 1.98], [10.67, 2.84, 7.5], [6.59, 11.31, 6.03], [6.87, 5.41, 10.21], [4.73, 4.9, 3.55], [3.15, 8.39, 4.45], [6.8, 10.45, 9.47], [0.6, 0.85, 6.66], [2.09, 9.75, 2.34], [10.57, 4.42, 5.23], [4.36, 5.82, 8.79], [5.55, 2.98, 10.4], [4.91, 10.23, 3.57], [6.76, 7.26, 7.9], [1.49, 9.3, 6.39], [5.63, 0.5, 0.01], [0.01, 3.37, 10.22], [6.87, 3.56, 4.43], [4.55, 5.59, 0.18], [2.91, 6.69, 6.96], [0.32, 7.67, 1.49], [0.57, 7.43, 9.12], [8.45, 11.38, 3.85], [10.28, 8.82, 10.89], [6.36, 6.52, 5.38], [1.21, 3.19, 3.94], [4.16, 3.23, 8.22], [6.32, 1.3, 8.02], [0.14, 10.63, 4.12], [8.61, 7.31, 1.23], [5.58, 8.27, 10.44], [1.15, 5.92, 11.37], [10.16, 9.86, 2.2], [9.22, 7.09, 5.92], [3.9, 2.53, 3.94], [9.17, 3.85, 2.58], [1.82, 9.23, 10.94], [4.12, 4.59, 5.84], [4.28, 9.74, 0.91], [8.02, 3.24, 9.12], [3.19, 0.44, 10.6], [10.06, 5.29, 8.82], [9.17, 0.37, 7.92], [7.14, 9.0, 4.65], [3.41, 0.87, 1.69], [5.89, 1.02, 3.39], [2.67, 4.76, 2.29], [0.45, 3.19, 1.22], [10.35, 1.44, 1.97], [11.27, 5.33, 2.92], [0.28, 6.51, 6.38], [5.26, 7.57, 2.49]], "Ta": [[4.35, 5.93, 2.0], [2.43, 10.76, 0.53], [5.86, 6.73, 9.4], [6.01, 10.08, 11.19], [3.88, 8.84, 2.74], [7.51, 7.77, 6.08], [2.89, 4.17, 4.25], [10.5, 6.27, 4.64], [1.31, 10.92, 5.53], [4.2, 1.89, 0.13], [6.76, 10.85, 4.28], [0.49, 7.92, 10.89], [6.2, 3.04, 8.52], [7.48, 11.08, 7.81], [11.14, 1.73, 0.04], [3.28, 4.72, 7.59], [1.94, 7.46, 5.64], [9.51, 3.96, 10.01], [10.88, 3.18, 2.86], [8.5, 5.58, 1.87], [0.14, 2.92, 5.84]]}}, "density": {"method": "The volume that VASP's r²SCAN+rVV10 gave after the learned potential's quench.", "known_error": "It was 4% from the measured density (root mean square) in 45 oxide glasses and dense films.", "g_per_cm3": 6.36}, "thermal_conductivity": {"method": "Calculated by the harmonic theory of Allen and Feldman, in r²SCAN+rVV10 without spin, by our plane-wave PAW DFT code. That relaxed the cell's atoms again at its volume, to 0.003 eV/Å, and found its force constants by perturbation theory, at 500 eV and Γ. They were interpolated to 4×4×4 wavevectors, with the long-ranged forces of the Born charges. A mode's diffusivity sums its couplings to the others by the heat flux, and we gave that sum's delta function a Gaussian's standard deviation of 1 meV, which is four spacings of the lower half of the modes. The modes have Bose–Einstein statistics, and the structure is frozen at every temperature. Anharmonicity, the long free paths of sound waves, any electrons' heat and a film's interfaces are left out.", "known_error": "It usually reads low, and it failed its check on films. For about 55 bulk oxide glasses at room temperature, it gave a median 0.8 of the measured value, and 0.65 to 1.1 for eight in ten. About a quarter of those were measured as diffusivities, which we multiplied by our own heat capacities. For 19 oxide and nitride films the median was 0.8 too, but that range was 0.5 to 1.6, and it predicted the changes between one laboratory's films no better than assuming none. In–Zn and In–Ga–Zn oxides read 0.45 to 0.75, and no oxide of Hf or Zr could be checked. Other temperatures are nearly unchecked, and the cold values can be much lower still, as Si₃N₄'s was at 100 K.", "at_300_k_w_per_m_k": 0.635, "along_x_y_and_z_at_300_k_w_per_m_k": [0.538, 0.736, 0.631], "by_temperature_w_per_m_k": {"100 K": 0.342, "150 K": 0.456, "200 K": 0.535, "250 K": 0.592, "300 K": 0.635, "400 K": 0.691, "500 K": 0.724, "600 K": 0.745}}, "dielectric_response": {"method": "Perturbation theory in r²SCAN+rVV10 by our DFT code, on a shifted 2×2×2 mesh, with the ions' part from the harmonic modes at Γ. One soft mode can dominate that part in a cell.", "known_error": "These weren't themselves checked against measurements. In 356 oxide cells both constants were a median 2% above those of a method in VASP, whose static constant erred by about 25% against measured oxides. That one was 1.6 to 1.8 times too high for five of nine films with much La or Zr, and only 0.4 to 0.6 of the four highest measured constants, those of Nb₂O₅, SrTa₂O₆, LaLuO₃ and a bismuth borate.", "electronic_dielectric_constant": 3.69, "static_dielectric_constant": 12.6, "mean_born_charges_e": {"Ga": 3.31, "O": -2.27, "Ta": 5.71}}, "run_times": ["r²SCAN+rVV10 relaxation, perturbation theory with a field and Allen–Feldman sums in our DFT code (101 atoms): 854 s on 16 vCPUs (AMD EPYC)."]}